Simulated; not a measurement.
{"formula": "MgHgTe2", "space_group": "I-42d", "property": "band gap", "method": {"name": "HSE06, without phonons or spin–orbit coupling, but for the values that name the coupling", "program": "dft", "known_error": "In our tests on 150 semiconductors to which it gave 1 to 4 eV, HSE06 missed the measured gap by 0.3 eV on average, and was up to about 1 eV too narrow in ionic ones."}, "notes": ["The change that spin–orbit coupling makes to the gap is from HSE06 made self-consistent with it.", "In our tests on 16 gaps under 4 eV, HSE06 with the coupling was 0.2 eV narrower than measured on average, and it can be 1 eV narrower in an ionic crystal."], "structure": {"cell": {"a": 6.466, "c": 13.022}, "sites": [["Mg", "4a", 0, 0, 0], ["Hg", "4b", 0, 0, 0.5], ["Te", "8d", 0.2429, 0.25, 0.125]], "relaxed_in": "r²SCAN+rVV10", "starting_structure": "a calculated one from the Alexandria database"}, "values": {"band_gap_eV": 1.63, "gap_type": "direct", "valence_top_at": "Γ", "conduction_bottom_at": "Γ", "least_direct_gap_eV": 1.63, "band_gap_with_spin_orbit_eV": 1.35, "least_direct_gap_with_spin_orbit_eV": 1.35}, "ground_state": {"method": "r²SCAN+rVV10", "program": "dft", "energy_above_hull_meV_per_atom": 15, "band_gap_eV": 1.26, "band_gap_with_spin_orbit_eV": 1.02, "magnetic_order": "none"}, "run_times": {"this_property": ["HSE06 single point, 2 runs (8 atoms): 14 s (16 k-points) and 50 s (75 k-points) on 16 vCPUs (AMD EPYC).", "HSE06+SOC single point (8 atoms, 16 k-points): 84 s on 16 vCPUs (AMD EPYC).", "Together these used 39 vCPU-minutes."]}}